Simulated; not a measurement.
{"formula": "C10H6F4I2N2S", "space_group": "P-1", "property": "refractive index and optical absorption", "method": {"name": "r²SCAN+rVV10 by independent particles, moved to HSE06's gap, without excitons, local fields, phonons or spin–orbit coupling", "program": "dft", "known_error": "In our tests on three crystals of molecules or rare-gas atoms the refractive index was 6 to 9% too high, partly because their relaxed cells are denser than the measured ones."}, "notes": ["Local fields, which are strong in a molecule or a molecular ion, would lower the index most along its bonds, and can halve the birefringence. If p, d or f levels of I form a band edge, spin–orbit coupling mixes them, which can brighten a weak or forbidden transition, though not one that parity forbids, and can shrink the spread between polarisations.", "The onsets rest on HSE06's gap, which is too narrow in such crystals, and leave out excitons, which lower a real edge and so take back much of that error, or reverse it. In our two tests, that gap lay 0.3 and 0.4 eV above the measured edge of absorption.", "The remaining notes are on the crystal's structure and ground state.", "In a crystal of molecules, the gap in r²SCAN+rVV10 was typically 35 to 45% narrower than by G₀W₀ in our tests."], "values": {"refractive_index_at_long_wavelengths": 1.88, "electronic_permittivity": 3.55, "refractive_index_at_589_nm": 1.96, "refractive_index_at_589_nm_by_polarisation": {"at 24° from b": 1.75, "at 43° from c": 1.93, "at 37° from a": 2.16}, "birefringence_at_long_wavelengths": 0.343, "birefringence_at_589_nm": 0.407, "abbe_number": 15, "onset_of_direct_absorption_at_1_per_μm_eV": 3.17, "onset_above_band_gap_eV": 0.01, "onset_of_direct_absorption_at_10_per_μm_eV": 3.34, "direct_absorption_at_589_nm_per_μm": 0, "efficiency_of_an_ideal_solar_cell_0.5_μm_thick_by_direct_absorption_percent": 2.9}, "structure": {"cell": {"a": 7.373, "b": 7.979, "c": 11.356, "alpha": 83.49, "beta": 83.29, "gamma": 84.8}, "sites": [["C", "2i", 0.0332, 0.2977, 0.2971], ["C", "2i", 0.0685, 0.2627, 0.5064], ["C", "2i", 0.0948, 0.8151, 0.4742], ["C", "2i", 0.1334, 0.3204, 0.3895], ["C", "2i", 0.1301, 0.7797, 0.6819], ["C", "2i", 0.1493, 0.7835, 0.0473], ["C", "2i", 0.1845, 0.9216, 0.0974], ["C", "2i", 0.1958, 0.8358, 0.5664], ["C", "2i", 0.4435, 0.7521, 0.0832], ["C", "2i", 0.4601, 0.0205, 0.1727], ["H", "2i", 0.0247, 0.7486, 0.0191], ["H", "2i", 0.0971, 1.0307, 0.1211], ["H", "2i", 0.3278, 0.568, 0.0027], ["H", "2i", 0.3964, 0.1472, 0.1518], ["H", "2i", 0.3968, 0.9864, 0.8642], ["H", "2i", 0.4527, 0.9894, 0.2691], ["N", "2i", 0.3097, 0.6814, 0.0389], ["N", "2i", 0.3661, 0.9017, 0.1188], ["S", "2i", 0.3368, 0.3287, 0.9085], ["I", "2i", 0.1991, 0.2868, 0.6592], ["I", "2i", 0.3709, 0.4483, 0.3448], ["F", "2i", 0.0882, 0.3519, 0.1837], ["F", "2i", 0.1608, 0.8767, 0.3647], ["F", "2i", 0.2229, 0.7982, 0.7728], ["F", "2i", 0.352, 0.9101, 0.5435]], "relaxed_in": "r²SCAN+rVV10", "starting_structure": "a measured one from the Crystallography Open Database"}, "ground_state": {"method": "r²SCAN+rVV10", "program": "dft", "energy_above_hull_meV_per_atom": 338, "magnetic_order": "none"}, "notes_on_the_results": {"notes": ["Every transition is moved up by 0.74 eV, which makes the least direct gap 3.16 eV, as in HSE06. That is also its band gap.", "The transition across r²SCAN+rVV10's least direct gap, at Γ, is weak: its Kane energy 2|p|²/m is 0.56 eV, as a mean over polarisations. The first transition at that point whose mean Kane energy is 1 eV or more lies 1.64 eV higher.", "Some polarisation reaches 1 per μm at 3.16 eV, and at 4.28 eV all of them do, a spread of 1.12 eV. The first polarisation lies at 19° from c and the last at 37° from b, 72° apart.", "Up to 10 eV, the mean ε₂, smoothed by 0.1 eV, has 6 peaks, of which the lowest in energy and the most prominent are 0.84 at 3.6 eV, 5.9 at 5.1 eV, 1.9 at 6.5 eV and 2.8 at 8.7 eV.", "Sunlight (AM1.5G) offers 1.2 mA/cm² above the band gap of 3.16 eV, of which a film 500 nm thick on a mirror, with no reflection at its front, absorbs 1.1. With only the radiative loss of a perfect absorber with that gap, a film's efficiency would be 2.9%.", "The remaining notes are on the crystal's structure and ground state.", "Its volume ends 7% smaller than in the measured structure from which it began. The calculation leaves out thermal and zero-point expansion."]}, "run_times": {"this_property": ["HSE06 single point with band energies (50 atoms, 18 k-points, bands at 6 k-points): 47 s on 32 vCPUs (Intel Xeon).", "r²SCAN+rVV10 single point with independent-particle optics (50 atoms, 32 k-points, 267 bands, k·p interpolation between the k-points): 35 s on 16 vCPUs (AMD EPYC).", "r²SCAN+rVV10 single point with independent-particle optics (50 atoms, 32 k-points, 1 k-point for the optics, 70 empty bands): 50 s on 16 vCPUs (Intel Xeon).", "Together these used 48 vCPU-minutes."]}}